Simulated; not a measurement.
{"formula": "MgAl2Se4", "space_group": "P-42m", "property": "effective masses", "method": {"name": "r²SCAN+rVV10 without spin–orbit coupling or phonons, as the bare bands' conductivity masses, averaged over each edge's carriers at 300 K", "program": "The DFT code and BoltzTraP2 26.3.1", "known_error": "In our tests against HSE06 with spin–orbit coupling, r²SCAN's mean masses were 8% off for the electrons of 12 semiconductors and 13% off for the holes of nine, which were mostly too light."}, "notes": ["A carrier's mass is the harmonic mean over directions.", "The distance to the next band is the least at one k-point, among the states within 0.1 eV of the edge.", "Spin–orbit coupling splits a degenerate valence top, and can make the holes' density-of-states mass lighter.", "The remaining notes are on the crystal's structure and ground state.", "The gap in r²SCAN+rVV10 is typically 20 to 30% too narrow, by our tests."], "caution": "The crystal's structure or ground state is in some doubt; see the notes after the results.", "values": {"electron_mass_mₑ": 0.28, "electron_masses_by_direction_mₑ": {"in the ab plane": 0.29, "along c": 0.25}, "electron_density_of_states_mass_mₑ": 0.26, "effective_density_of_conduction_states_at_300_K_per_cm3": 3.3e+18, "conduction_bottom_at": "Γ", "distance_to_the_next_conduction_band_eV": 0.14, "hole_mass_mₑ": 1.3, "hole_masses_by_direction_mₑ": {"in the ab plane": 0.85, "along c": 25}, "hole_density_of_states_mass_mₑ": 5.2, "effective_density_of_valence_states_at_300_K_per_cm3": 3e+20, "valence_top_at": "A", "distance_to_the_next_valence_band_eV": 0.0}, "structure": {"cell": {"a": 5.445, "c": 5.884}, "sites": [["Mg", "1a", 0, 0, 0], ["Al", "2f", 0.5, 0, 0.5], ["Se", "4n", 0.2681, 0.2681, 0.2553]], "relaxed_in": "r²SCAN+rVV10", "starting_structure": "a calculated one from the Alexandria database"}, "ground_state": {"method": "r²SCAN+rVV10", "program": "dft", "energy_above_hull_meV_per_atom": 18, "magnetic_order": "none"}, "notes_on_the_results": {"notes": ["Two bands meet at the valence top, to within 5 meV.", "The remaining notes are on the crystal's structure and ground state.", "The crystal lies 18 meV per atom above another structure of this formula, one built by analogy with a form of ZnAl₂Se₄, in space group I-4."]}, "run_times": {"this_property": ["r²SCAN+rVV10 single point with band energies, 2 runs (7 atoms, 54 k-points): 6 s (bands at 1 k-point) and 11 s (bands at 42 k-points) on 4 vCPUs (AMD EPYC).", "r²SCAN+rVV10 single point with band energies, 5 runs (7 atoms, 54 k-points): from 10 s (bands at 320 k-points) to 12 s (bands at 191 k-points) on 16 vCPUs (AMD EPYC), summing to 55 s.", "BoltzTraP2, band interpolation and Boltzmann transport (7 atoms, 7 bands, 696 irreducible k-points): 18 s on 4 vCPUs (Intel Xeon).", "Together these used 17 vCPU-minutes."]}}